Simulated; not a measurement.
{"material": "Na(110) on HfO₂(210) (polar orthorhombic hafnia structure)", "family": "metal films on oxides and halides", "design": {"metal": "Na(110)", "substrate": "o-HfO2(210)"}, "interface": "Na(110) on HfO₂(210) (polar orthorhombic hafnia structure)", "metal_structure": "bcc", "model": "A clean film on a clean face, at 0 K. It is strained to a common cell with at least six of its atoms to a layer, and never to a smaller one or a multiple of that, even where the two lattices match, so it usually meets the face at many different sites. The work of adhesion is the work to part them, or twice the metal's surface energy if that is less. The contact angle follows from it by the Young–Dupré equation.", "method": "r²SCAN+rVV10 with PAW at 450 eV, in the DFT code. The learned potential PET-MAD searched for the face's reconstruction and the film's placing, and DFT relaxed the lowest that it found, with the ceramic's lower half held and the film's outer layers rigid. There is no dipole correction. Each material's crystal and surface energy, and an insulator's band edges, were calculated once beforehand, and aren't among this design's timed runs.", "check_against_measurements": {"summary": "The work of adhesion was compared with published wetting, mostly read at second hand (Harding 1970, Ogino 1973, Li 1992, Gladkikh 2015, and others). Nearly all is of liquid drops, whose works were divided by 0.78, the median ratio of the liquids' measured tensions to the calculated surface energies. On 46 pairs, changes were 0.73 J/m² off, against 0.84 for predicting none, but changes of substrate alone were no better than predicting none, and Fe, Co and Ni on silica came out about 1 J/m² too low. So the least change is supported only for a change of metal. A single contact angle, fitted to all pairs, does better, at 0.60. Pairs that reacted in the laboratory were left out, though some are allowed here, such as Ti on MgO. The angle was not scored, and the height and the barrier are unchecked. Three pairs that were found later, on Y₂O₃ and BaTiO₃, were missed by 0.4 to 0.6 J/m², and leave those figures nearly as they are. Only 16 of the listed crystals were compared, so the rest are unchecked, as are films of Sb, Bi and compounds.", "properties": {"work of adhesion": {"bar": "missed, with an error in a change of 0.73 J/m² where at most 0.45 was allowed, and 73% of signs right where 80% were needed", "least_change_taken_as_resolved": "0.8 J/m²"}}, "failed": {"a work of adhesion's change between two substrates": "an error in a change of 0.68 J/m², against a bar of 0.45 and 0.60 for predicting no change"}}, "caution": "Some of these results are doubtful; see the notes after them.", "work_of_adhesion_J_per_m2": 0.53, "work_to_part_J_per_m2": 0.9, "work_to_part_before_sides_relax_J_per_m2": 1.32, "work_to_part_by_PET_MAD_J_per_m2": 0.92, "given_back_as_sides_relax_J_per_m2": {"film": 0.2, "ceramic": 0.22}, "contact_angle_degrees": 0, "metal_surface_energy_J_per_m2": 0.26, "ceramic_surface_energy_mean_of_both_faces_J_per_m2": 1.91, "first_layer_above_highest_ceramic_atom_angstrom": 1.73, "first_layer_to_nearest_ceramic_atom": {"Na–O": {"least_angstrom": 2.25, "mean_angstrom": 2.63, "film_atoms": 9, "film_atoms_near_the_least": 7, "near_means_within_angstrom": 0.35}, "Na–Hf": {"least_angstrom": 3.44, "mean_angstrom": 3.51, "film_atoms": 9, "film_atoms_near_the_least": 9, "near_means_within_angstrom": 0.35}}, "in_the_top_angstrom_of_a_cell_of_the_bare_face": "4 O and 2 Hf", "area_angstrom2": 114.2, "film_principal_strains": [0.0349, -0.0214], "angle_as_laid_between_film_shortest_in_plane_bond_and_face_shortest_repeat_degrees": 20.5, "k_mesh": [3, 2, 1], "electron_barrier_with_HSE06_edges_eV": 1.43, "ceramic_HSE06_gap_on_its_mesh_eV": 6.14, "barrier_range_over_the_middle_atoms_eV": 0.82, "barrier_definition": "The bulk's HSE06 conduction edge, lined up on the electrostatic potential at the slab's middle atoms, less the slab's r²SCAN+rVV10 Fermi level. The range is the span of those atoms' line-ups. That span is between single sites of a thin, relaxed slab, and isn't the mean's error. In 173 test designs the innermost atoms alone moved the mean by at most about 0.25 eV.", "bulk_HSE06_and_r2SCAN_edges_seconds_on_16_CPUs": 103, "crystals": ["HfO₂ is indexed in Pca21, with a = 5.230 Å, b = 5.018 Å, c = 5.045 Å, as DFT relaxed it. It started from the Materials Project's entry mp-685097, which PET-MAD relaxed first."], "structure_relaxed_by_PET_MAD": {"cell_angstrom": [[0.0, 10.09, 0.0], [-11.317, 0.0, 0.0], [0.0, 0.0, 30.758]], "elements": ["O", "O", "Hf", "Hf", "Hf", "Hf", "O", "O", "O", "O", "O", "O", "O", "O", "O", "O", "O", "O", "Hf", "Hf", "Hf", "Hf", "O", "O", "O", "O", "Hf", "Hf", "Hf", "Hf", "O", "O", "O", "O", "O", "O", "O", "O", "O", "O", "O", "O", "Hf", "Hf", "Hf", "Hf", "O", "O", "O", "O", "Hf", "Hf", "Hf", "Hf", "O", "O", "O", "O", "O", "O", "O", "O", "O", "O", "O", "O", "Hf", "Hf", "Hf", "Hf", "O", "O", "O", "O", "Hf", "Hf", "Hf", "Hf", "O", "O", "O", "O", "O", "O", "O", "O", "O", "O", "O", "O", "Hf", "Hf", "Hf", "Hf", "O", "O", "Na", "Na", "Na", "Na", "Na", "Na", "Na", "Na", "Na", "Na", "Na", "Na", "Na", "Na", "Na", "Na", "Na", "Na", "Na", "Na", "Na", "Na", "Na", "Na", "Na", "Na", "Na", "Na", "Na", "Na", "Na", "Na", "Na", "Na", "Na", "Na"], "positions_angstrom": [[-1.118, 0.884, 5.508], [-1.118, 5.929, 5.508], [-11.105, 2.067, 6.302], [-11.105, 7.112, 6.302], [-5.376, 0.134, 6.146], [-5.376, 5.179, 6.146], [-6.917, 1.157, 5.5], [-6.917, 6.202, 5.5], [-3.79, 1.349, 6.277], [-3.79, 6.394, 6.277], [-3.675, 3.916, 6.505], [-3.675, 8.96, 6.505], [-9.489, 0.938, 6.467], [-9.489, 5.983, 6.467], [-9.478, 3.449, 6.583], [-9.478, 8.494, 6.583], [-6.132, 3.438, 6.861], [-6.132, 8.482, 6.861], [-7.842, 2.287, 6.874], [-7.842, 7.332, 6.874], [-2.191, 0.112, 7.008], [-2.191, 5.156, 7.008], [-0.951, 3.43, 7.223], [-0.951, 8.475, 7.223], [-5.636, 0.897, 7.959], [-5.636, 5.942, 7.959], [-4.301, 2.605, 7.928], [-4.301, 7.65, 7.928], [-9.731, 9.933, 8.193], [-9.731, 4.888, 8.193], [-0.27, 0.979, 8.012], [-0.27, 6.024, 8.012], [-8.145, 1.214, 8.583], [-8.145, 6.259, 8.583], [-8.065, 3.75, 8.79], [-8.065, 8.795, 8.79], [-2.804, 1.268, 8.686], [-2.804, 6.312, 8.686], [-2.764, 3.77, 8.994], [-2.764, 8.815, 8.994], [-10.512, 3.242, 9.258], [-10.512, 8.287, 9.258], [-1.077, 2.526, 9.221], [-1.077, 7.571, 9.221], [-6.578, 0.004, 9.523], [-6.578, 5.049, 9.523], [-5.469, 3.215, 9.529], [-5.469, 8.26, 9.529], [-10.005, 0.748, 10.287], [-9.984, 5.778, 10.28], [-8.839, 2.48, 10.264], [-8.829, 7.518, 10.258], [-2.958, 0.061, 10.528], [-2.938, 5.12, 10.503], [-4.867, 0.735, 10.564], [-4.86, 5.776, 10.597], [-1.344, 1.324, 10.899], [-1.304, 6.35, 10.867], [-1.249, 3.845, 11.121], [-1.228, 8.902, 11.108], [-7.34, 1.188, 11.058], [-7.316, 6.24, 11.075], [-7.233, 3.696, 11.209], [-7.227, 8.741, 11.207], [-3.771, 3.548, 11.792], [-3.754, 8.598, 11.784], [-5.621, 2.385, 11.553], [-5.58, 7.485, 11.543], [-11.062, 0.089, 11.899], [-11.057, 5.116, 11.885], [-9.717, 3.425, 11.912], [-9.711, 8.485, 11.9], [-3.19, 1.02, 12.663], [-3.143, 6.045, 12.601], [-1.888, 2.652, 12.731], [-1.907, 7.722, 12.712], [-7.56, 9.855, 12.85], [-7.56, 4.821, 12.845], [-9.261, 0.892, 13.058], [-9.271, 5.939, 13.012], [-5.999, 0.976, 13.27], [-5.968, 6.006, 13.349], [-5.883, 3.491, 13.322], [-5.858, 8.557, 13.325], [-0.418, 1.4, 13.329], [-0.43, 6.436, 13.329], [-0.289, 3.866, 13.561], [-0.281, 8.911, 13.575], [-8.4, 3.673, 14.336], [-8.387, 8.661, 14.332], [-10.031, 2.613, 13.784], [-10.027, 7.662, 13.734], [-4.302, 9.774, 13.633], [-4.305, 4.69, 13.445], [-2.898, 3.597, 14.332], [-2.914, 8.491, 14.277], [-3.287, 12.485, 16.218], [-1.31, 9.467, 15.584], [-1.165, 15.264, 15.178], [-6.653, 12.418, 15.136], [-5.126, 9.708, 17.102], [-6.547, 17.476, 15.143], [0.312, 12.519, 17.211], [-9.056, 9.737, 16.258], [-8.973, 15.114, 16.2], [-2.14, 14.488, 19.247], [-1.197, 10.763, 19.412], [0.182, 7.532, 18.632], [-5.944, 14.785, 18.59], [-4.754, 11.581, 19.61], [-3.522, 7.739, 19.331], [-9.687, 14.627, 19.618], [-8.312, 11.341, 19.284], [-7.432, 7.822, 19.202], [-3.615, 13.007, 22.282], [-2.358, 9.644, 22.282], [-1.1, 16.37, 22.282], [-7.388, 13.007, 22.282], [-6.13, 9.644, 22.282], [-4.873, 16.37, 22.282], [0.157, 13.007, 22.282], [-9.902, 9.644, 22.282], [-8.645, 16.37, 22.282], [-2.358, 14.689, 25.258], [-1.1, 11.325, 25.258], [0.157, 7.962, 25.258], [-6.13, 14.689, 25.258], [-4.873, 11.325, 25.258], [-3.615, 7.962, 25.258], [-9.902, 14.689, 25.258], [-8.645, 11.325, 25.258], [-7.388, 7.962, 25.258]]}, "structure_relaxed_by_DFT": {"cell_angstrom": [[0.0, 10.09, 0.0], [-11.317, 0.0, 0.0], [0.0, 0.0, 30.758]], "elements": ["O", "O", "Hf", "Hf", "Hf", "Hf", "O", "O", "O", "O", "O", "O", "O", "O", "O", "O", "O", "O", "Hf", "Hf", "Hf", "Hf", "O", "O", "O", "O", "Hf", "Hf", "Hf", "Hf", "O", "O", "O", "O", "O", "O", "O", "O", "O", "O", "O", "O", "Hf", "Hf", "Hf", "Hf", "O", "O", "O", "O", "Hf", "Hf", "Hf", "Hf", "O", "O", "O", "O", "O", "O", "O", "O", "O", "O", "O", "O", "Hf", "Hf", "Hf", "Hf", "O", "O", "O", "O", "Hf", "Hf", "Hf", "Hf", "O", "O", "O", "O", "O", "O", "O", "O", "O", "O", "O", "O", "Hf", "Hf", "Hf", "Hf", "O", "O", "Na", "Na", "Na", "Na", "Na", "Na", "Na", "Na", "Na", "Na", "Na", "Na", "Na", "Na", "Na", "Na", "Na", "Na", "Na", "Na", "Na", "Na", "Na", "Na", "Na", "Na", "Na", "Na", "Na", "Na", "Na", "Na", "Na", "Na", "Na", "Na"], "positions_angstrom": [[-1.118, 0.884, 5.508], [-1.118, 5.929, 5.508], [-11.105, 2.067, 6.302], [-11.105, 7.112, 6.302], [-5.376, 0.134, 6.146], [-5.376, 5.179, 6.146], [-6.917, 1.157, 5.5], [-6.917, 6.202, 5.5], [-3.79, 1.349, 6.277], [-3.79, 6.394, 6.277], [-3.675, 3.916, 6.505], [-3.675, 8.96, 6.505], [-9.489, 0.938, 6.467], [-9.489, 5.983, 6.467], [-9.478, 3.449, 6.583], [-9.478, 8.494, 6.583], [-6.132, 3.438, 6.861], [-6.132, 8.482, 6.861], [-7.842, 2.287, 6.874], [-7.842, 7.332, 6.874], [-2.191, 0.112, 7.008], [-2.191, 5.156, 7.008], [-0.951, 3.43, 7.223], [-0.951, 8.475, 7.223], [-5.636, 0.897, 7.959], [-5.636, 5.942, 7.959], [-4.301, 2.605, 7.928], [-4.301, 7.65, 7.928], [-9.731, 9.933, 8.193], [-9.731, 4.888, 8.193], [-0.27, 0.979, 8.012], [-0.27, 6.024, 8.012], [-8.145, 1.214, 8.583], [-8.145, 6.259, 8.583], [-8.065, 3.75, 8.79], [-8.065, 8.795, 8.79], [-2.804, 1.268, 8.686], [-2.804, 6.312, 8.686], [-2.764, 3.77, 8.994], [-2.764, 8.815, 8.994], [-10.512, 3.242, 9.258], [-10.512, 8.287, 9.258], [-1.077, 2.526, 9.221], [-1.077, 7.571, 9.221], [-6.578, 0.004, 9.523], [-6.578, 5.049, 9.523], [-5.469, 3.215, 9.529], [-5.469, 8.26, 9.529], [-9.985, 0.729, 10.238], [-9.985, 5.774, 10.238], [-8.832, 2.477, 10.291], [-8.826, 7.52, 10.291], [-2.962, 0.039, 10.567], [-2.96, 5.093, 10.568], [-4.861, 0.731, 10.541], [-4.859, 5.774, 10.545], [-1.315, 1.292, 10.846], [-1.312, 6.33, 10.841], [-1.23, 3.828, 11.1], [-1.209, 8.878, 11.087], [-7.327, 1.204, 11.02], [-7.323, 6.248, 11.027], [-7.2, 3.706, 11.203], [-7.193, 8.752, 11.21], [-3.757, 3.518, 11.791], [-3.716, 8.501, 11.689], [-5.582, 2.404, 11.58], [-5.551, 7.47, 11.577], [-11.039, 0.063, 11.887], [-11.041, 5.107, 11.887], [-9.686, 3.442, 11.878], [-9.683, 8.482, 11.883], [-3.16, 0.96, 12.604], [-3.146, 5.986, 12.618], [-1.896, 2.652, 12.728], [-1.92, 7.706, 12.71], [-7.549, 9.85, 12.853], [-7.559, 4.814, 12.841], [-9.258, 0.907, 12.955], [-9.271, 5.956, 12.95], [-5.985, 1.009, 13.208], [-5.962, 6.042, 13.216], [-5.867, 3.522, 13.331], [-5.813, 8.59, 13.33], [-0.424, 1.374, 13.298], [-0.432, 6.42, 13.308], [-0.256, 3.853, 13.524], [-0.26, 8.897, 13.523], [-8.404, 3.666, 14.288], [-8.373, 8.666, 14.284], [-10.038, 2.576, 13.801], [-10.039, 7.633, 13.787], [-4.307, 9.831, 13.712], [-4.327, 4.719, 13.641], [-2.837, 3.512, 14.287], [-2.872, 8.539, 14.236], [-3.224, 12.663, 16.307], [-1.229, 9.798, 15.346], [-1.173, 15.187, 15.183], [-6.601, 12.452, 15.181], [-4.711, 9.621, 17.128], [-6.49, 17.452, 15.113], [0.495, 12.403, 17.285], [-8.793, 9.571, 16.347], [-8.84, 14.96, 16.225], [-1.842, 14.339, 19.318], [-1.134, 10.558, 19.357], [0.347, 7.356, 18.0], [-5.438, 14.997, 17.901], [-4.75, 11.721, 19.602], [-3.252, 7.587, 19.421], [-9.342, 14.63, 19.631], [-8.212, 11.269, 19.323], [-7.238, 7.772, 19.281], [-3.57, 13.03, 22.337], [-2.312, 9.666, 22.337], [-1.055, 16.393, 22.337], [-7.342, 13.03, 22.337], [-6.085, 9.666, 22.337], [-4.827, 16.393, 22.337], [0.202, 13.03, 22.337], [-9.857, 9.666, 22.337], [-8.6, 16.393, 22.337], [-2.312, 14.711, 25.313], [-1.055, 11.348, 25.313], [0.203, 7.985, 25.313], [-6.085, 14.711, 25.313], [-4.827, 11.348, 25.313], [-3.57, 7.985, 25.313], [-9.857, 14.711, 25.313], [-8.6, 11.348, 25.313], [-7.342, 7.985, 25.313]]}, "work_of_adhesion_is_capped": "The calculated work to part is larger than the metal's own work of cohesion, so the work of adhesion is the latter. The work to part is the interface's, and a margin of under about 0.1 J/m² doesn't settle which would break first.", "notes_on_the_results": {"warnings": ["The first layer's atoms have moved sideways against one another by 1.1 Å in rms, so that layer has turned or rearranged under the rest of the film, and the results are for that structure. In PET-MAD this placing takes 0.92 J/m² to part, against a median of 0.95 for all 16."]}, "run_times": ["search of a film's placings with PET-MAD (132 atoms): 180 s on 16 vCPUs (AMD EPYC).", "r²SCAN+rVV10 relaxation of a slab, 5 runs (36 to 132 atoms): 14 to 684 s each on 16 vCPUs (AMD EPYC).", "r²SCAN+rVV10 levels of a slab (132 atoms): 97 s on 16 vCPUs (AMD EPYC)."]}